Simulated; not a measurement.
{"formula": "ZnIn2TeSe3", "space_group": "P1", "property": "point defect", "of": {"defect": "F on Te's site"}, "method": {"name": "HSE06 supercell at one k-point, with the atoms held where r²SCAN+rVV10 left them after a search in PBEsol, and corrected for its size", "program": "VASP 6.6.1, with our DFT code for the band gap and the permittivities, and pydefect 0.10.1 for the correction"}, "notes": ["Charges from +1 to −3 were calculated, in a supercell of 49 atoms whose images lie 11.0 Å apart. There, at one mean-value k-point, away from Γ, VASP relaxed 19 defect structures with PBEsol, and then, with r²SCAN+rVV10, the best at each charge that the defect held. A relaxation stops, often at its first step in the second functional, once it is predicted to gain under 4 meV more in the first or 8 meV in the second, and that gain is counted. One that runs out of steps may have up to 50 meV left. The size correction (after Kumagai and Oba) uses a static permittivity of 10.3 to 11.1 by axis.", "Only the nearest neighbours are listed, so longer bonds may be left out.", "The remaining notes are on the crystal's structure and ground state.", "The gap in r²SCAN+rVV10 is typically 20 to 30% too narrow, by our tests."], "values": {"host_band_gap_eV": 1.66, "stable_charges": [1, -1], "transition_levels": [{"charges": "+1/-1", "above_valence_band_eV": 1.22, "below_conduction_band_eV": 0.44}]}, "structure": {"cell": {"a": 5.817, "b": 5.836, "c": 7.105, "alpha": 113.3, "beta": 113.18, "gamma": 90.82}, "sites": [["Zn", "1a", 0, 0, 0], ["In", "1a", 0.2588, 0.7745, 0.5139], ["In", "1a", 0.4881, 0.5154, 0.0026], ["Te", "1a", 0.8619, 0.3536, 0.2822], ["Se", "1a", 0.0892, 0.1414, 0.7466], ["Se", "1a", 0.385, 0.9214, 0.26], ["Se", "1a", 0.6464, 0.6243, 0.7455]], "relaxed_in": "r²SCAN+rVV10", "starting_structure": "a calculated one from the Open Quantum Materials Database"}, "ground_state": {"method": "r²SCAN+rVV10", "program": "our DFT code", "energy_above_hull_meV_per_atom": 9, "magnetic_order": "none"}, "notes_on_the_results": {"notes": ["VASP then ran HSE06 on four of the defect's structures and on the perfect cell, with the atoms held. Those are the states that were stable in r²SCAN or might become so, and the hybrid hasn't tested any other charge. The valence-band top is the perfect cell's highest level, moved by r²SCAN's step from its k-point to the true top, and the gap of 1.7 eV is HSE06's by our DFT code. These values leave out spin–orbit coupling, which narrows the ground state's gap by 0.10 eV.", "As the Fermi level rises through the gap, the defect's charge goes from +1 to −1. (+1/−1) lies 1.22 eV above the valence-band top and 0.44 eV below the conduction-band bottom. It takes more than one electron at once (negative U), and there the charge 0 lies 0.37 eV higher.", "Counting from the valence-band top, the study from r²SCAN+rVV10's energies, in the same gap, has (+1/−1) at 1.03 eV.", "At a charge of +1, it has 2 In at 2.18 Å, where Te had 1 Zn at 2.64 Å and 2 In at 2.78 Å (of which 1 Zn is now 3.78 Å away), and lies 1.2 Å off the site. At a charge of −1, it has 1 Zn at 1.94 Å and 2 In at 2.30 to 2.89 Å, where Te had 1 Zn at 2.64 Å and 2 In at 2.78 Å, and lies 1.0 Å off the site, and 2 In atoms have moved 0.7 Å towards the defect's site."], "on_the_method": {"known_error": "Twenty donors' levels were 0.13 eV from measured ones on average, but the eight deeper than 0.1 eV were 0.3 off and the worst 1.2."}}, "run_times": {"this_property": ["Our DFT code, r²SCAN single point (7 atoms, 4×4×4 k-mesh): 17 s on 4 vCPUs (AMD EPYC).", "Our DFT code, r²SCAN single point (7 atoms, 240 k-points): 18 s on 16 vCPUs (AMD EPYC).", "Our DFT code, r²SCAN single point with band energies (7 atoms, 4×4×4 k-mesh, bands at 196 k-points): 18 s on 16 vCPUs (AMD EPYC).", "Our DFT code, r²SCAN single point with band energies (7 atoms, 4×4×4 k-mesh, bands at 7 k-points): 17 s on 4 vCPUs (AMD EPYC).", "Our DFT code, HSE06 single point with band energies (7 atoms, 100 k-points, bands at 2 k-points): 4.0 min on 16 vCPUs (AMD EPYC).", "Our DFT code, r²SCAN single point with band energies (7 atoms, 100 k-points, bands at 4 k-points): 18 s on 4 vCPUs (AMD EPYC).", "Our DFT code, r²SCAN DFPT Γ-point phonons, permittivity and Born charges with their ground state (7 atoms, 150 k-points, 648-point k-mesh for the density and further k-points of its own for the field's response): 4.7 min on 16 vCPUs (AMD EPYC).", "pydefect, finite-size charge corrections, 26 runs: 2 to 4 s each on 4 vCPUs, summing to 57 s.", "Its runs, timed or not, include those on the perfect crystal, and the semilocal search for the defect's structures."]}}